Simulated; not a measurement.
{"formula": "OsSi", "space_group": "P2_13", "property": "relaxed structure and ground state", "method": {"name": "RPBE", "program": "dft", "in_general": "The crystal is relaxed with density functional theory in a plane-wave PAW code, using RPBE, a GGA functional, with spin. DFT starts from a learned potential's guess (PET-MAD or PET-OMat) where that lies near the starting structure, and from the starting structure too where the guess goes far. A few collinear magnetic orders are tried wherever a moment survives, and the relaxation keeps the starting symmetry unless such an order lowers it. All this is at 0 K, for perfectly ordered crystals, without zero-point energy, spin–orbit coupling, a Hubbard U or long-range dispersion forces."}, "structure": {"cell": {"a": 4.809}, "sites": [["Os", "4a", 0.1272, 0.1272, 0.1272], ["Si", "4a", 0.4146, 0.4146, 0.4146]], "relaxed_in": "RPBE", "starting_structure": "a measured one from the Crystallography Open Database", "before_relaxation": {"space_group": "P2_13", "cell": {"a": 4.729}, "sites": [["Os", "4a", 0.11, 0.11, 0.11], ["Si", "4a", 0.41, 0.41, 0.41]]}}, "values": {"volume_Å3_per_atom": 13.9, "density_g_per_cm3": 13.04, "formation_energy_eV_per_atom": -0.331, "band_gap_eV": 0.5, "least_direct_gap_eV": 0.55, "magnetic_order": "none"}, "measured": ["Measured at an unlisted temperature: a = 4.729 Å (Korst et al., Journal of Physical Chemistry 61, 1541, 1957; COD 1527671). The relaxed volume is 5.2% larger. In the measured cell, the relaxed fractional coordinates put every atom within 0.15 Å of its measured place."], "notes_on_the_results": {"notes": ["Relaxed OsSi: space group P2_13, 8 atoms in the primitive cell, 13.90 Å³ per atom, 13.04 g/cm³", "Neighbours: Os has 7 Si (1 at 2.39, 3 at 2.44 and 3 at 2.81 Å) and 6 Os at 2.94 Å. Si has 7 Os (1 at 2.39, 3 at 2.44 and 3 at 2.81 Å). The shortest Si–Si distance is 2.99 Å.", "Formation energy: −0.331 eV per atom, from hcp Os (space group P6_3/mmc) and Si (space group Fd-3m).", "Magnetism: no moments survive from a start with parallel spins.", "Band gap (RPBE): 0.50 eV, indirect, from a point near k = (0.28, 0, 0) to a point near k = (0.39, 0.08, 0). At their nearest, the two edges' k-points lie 0.18 Å⁻¹ apart. The least direct gap is 0.55 eV, at a point near k = (0.33, 0, 0). Here k is in the reciprocal axes of the conventional cell."]}, "run_times": {"this_calculation": ["RPBE single point, 2 runs (8 atoms): 4 s (432 k-points) and 5 s (5×5×5 k-mesh, spin-polarised) on 4 vCPUs (AMD EPYC).", "RPBE relaxation (8 atoms, 250 k-points, 6 steps): 13 s on 4 vCPUs (AMD EPYC).", "RPBE single point with band energies, 3 runs (8 atoms, 250 k-points): from 3 s (bands at 21 k-points) to 7 s (bands at 20 k-points) on 4 vCPUs, summing to 17 s.", "Together these used 2.6 vCPU-minutes."]}}